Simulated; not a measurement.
{"formula": "MnPdPtCu", "space_group": "F-43m", "property": "magnetic ground state among collinear orders", "method": {"name": "r²SCAN", "program": "dft", "known_error": "On metals of V to Ni other than oxides and halides in our tests, it told rightly whether a magnet has a net moment or is an antiferromagnet in 82 of 96, made strong magnets' net moments 14% too large on average, and gave moments to 13 of 22 that have no magnetic order. Its competing phases and elements may have used any of our builds. Put on one zero, their energies agreed within 0.13 meV per atom in nine of ten, but about one magnetic run in fifty ended in another state."}, "notes": ["The moments are spins alone, and a site's is that within a sphere whose radius is about 0.4 of its atom's shortest bond.", "The values with spin–orbit coupling rest on a further run, with no atom moved and the spins started along c. All the others leave it out.", "Plain r²SCAN's moments in the antiferromagnetic metals that we tested were about right where the measured ones are large, but 1 to 2 μB too high where those are about 2 μB or less. Plain r²SCAN also gives moments, small or large, to many metals that have no magnetic order."], "caution": "Some of these results are doubtful; see the notes after them.", "values": {"magnetic_order": "antiferromagnetic", "kind_of_order_is_decided_in_this_method": true, "net_moment_μB_per_formula_unit": 0.0, "site_moments_μB": {"Mn": [4.05, -4.05], "Pd": [0.17, -0.17, 0.09, -0.09], "Pt": [0.18, -0.18, 0.09, -0.09], "Cu": [0.03, -0.03, 0.0]}, "with_spin_orbit": {"sizes_of_spin_moments_μB": {"Mn": 4.03, "Pd": 0.13, "Pt": 0.13}}, "without_it_on_the_same_k_points": {"sizes_of_spin_moments_μB": {"Mn": 4.05, "Pd": 0.13, "Pt": 0.14}}, "list_of_orders": [{"order": "the ground state's order (spins opposed in 1/4 of the Mn–Mn pairs at 4.30 Å and half at 6.08 Å)", "energy_meV_per_magnetic_atom": -19.4}, {"order": "spins opposed in 1/3 of the Mn–Mn pairs at 4.30 Å and 1/3 at 6.08 Å", "energy_meV_per_magnetic_atom": -14.7}, {"order": "spins opposed in 2/3 of the Mn–Mn pairs at 4.30 Å and none at 6.08 Å", "energy_meV_per_magnetic_atom": -1.2}, {"order": "spins opposed in half of the Mn–Mn pairs at 4.30 Å and all at 6.08 Å", "energy_meV_per_magnetic_atom": -0.9}, {"order": "parallel spins", "energy_meV_per_magnetic_atom": 0}]}, "structure": {"cell": {"a": 6.082}, "sites": [["Mn", "4a", 0, 0, 0], ["Pd", "4c", 0.25, 0.25, 0.25], ["Pt", "4d", 0.75, 0.75, 0.75], ["Cu", "4b", 0.5, 0.5, 0.5]], "relaxed_in": "r²SCAN", "starting_structure": "a calculated one from the Alexandria database"}, "ground_state": {"method": "r²SCAN", "program": "dft", "energy_above_hull_meV_per_atom": 33}, "notes_on_the_results": {"notes": ["By their coarse meshes of k-points, the list's energies can be several meV off.", "Spins are opposed in 1/4 of the Mn–Mn pairs at 4.30 Å and in half at 6.08 Å. The spins form (111) layers 3.5 Å apart, two up and two down.", "This is the lowest state found from six collinear starts. The list's distances and energies, per Mn, are from rougher runs with fewer k-points, on the structure relaxed from parallel spins. With the two compared states relaxed and with the full k-points, this state lies 17.2 meV per Mn below parallel spins. The list leaves out further states, from +7.9 up.", "By our own fit to the orders' energies, the couplings compete. So a non-collinear order, which this search leaves out, is likely to be lower.", "In its magnetic order, a distortion shifts atoms by up to 0.01 Å, which is averaged out in the structure that is given."]}}